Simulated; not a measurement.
{"material": "amorphous Tb₀.₉Sc₀.₁O₁.₅ on 4H-SiC", "family": "amorphous insulators on GaN and silicon carbide", "design": {"channel": "4H-SiC", "host": "Tb", "guest": "Sc", "share": 0.1, "nitrogen": 0}, "what": "one cell of amorphous Tb₀.₉Sc₀.₁O₁.₅", "formula": "Sc4Tb36O60", "method": "Quenched from the melt with the learned potential PET-MAD, which also gave the vibrations, and relaxed with its cell in r²SCAN (our DFT code). The gap with vibrations is from one snapshot, so its difference from the gap at rest is noisy. A gap is at Γ. It passes over one filled level for every 20 anions, and up to as many empty ones that are spread over fewer than ten atoms. The optical permittivity is from r²SCAN in VASP.", "check_against_measurements": {"summary": "Barriers for holes were compared with 18 photoemission values from three groups, mostly of simple oxides on GaN. A change of insulator within one group's values was 0.63 eV off, against 1.03 eV for predicting no change, but among the metal oxides alone it was hardly better than predicting no change. Barriers for electrons failed the same check (1.6 eV off, no better than no change), and oxynitrides, the interface's own dipole and the other properties are unchecked.", "properties": {"barrier for holes": {"bar": "missed, with an error in a change of 0.63 eV, where 0.5 was allowed and predicting no change gives 1.03", "least_change_taken_as_resolved": "0.65 eV"}}, "failed": {"barrier for electrons": "an error in a change of 1.63 eV, against a bar of 0.50 and 1.60 for predicting no change"}}, "known_limit": "Against 12 measured cases on GaN and SiC, ten of this method's conduction edges were within about 0.8 eV, as often high as low. MgO's was about 3 eV too low, and that of an oxide of Al and Ti 1.5 eV too high. So a change in the barrier for electrons between insulators was no better than predicting none. Where our DFT code holds a lanthanide's 4f shell in the core, it uses pslibrary's PAW files with an added f projector. That projector was set by agreement with VASP, so a repeat in VASP isn't wholly independent.", "caveats": ["The learned potential treated Tb as Y. DFT has Tb with its 4f shell in the core, so the edges leave out any 4f levels.", "By our own rule, a cell is partly crystallised if its cations' strongest Bragg peak is over half a perfect crystal's. Glassy ones have 0.15 to 0.4 of it, and some lie between.", "The hybrid's gaps of these glasses can miss those of real films by about 2 eV either way. Silica's is 9.9 eV against a measured 8.9 (Afanas'ev and Stesmans, 2000), and MgO's barriers on GaN are 2.3 eV for holes and 0.1 for electrons, against a measured 1.2 and 2.8 (Supardan and colleagues, 2019)."], "quench_ps": 14.1, "partly_crystallised": false, "density_g_cm3": 7.458, "optical_permittivity_zz": 3.849, "gap_ev": {"r2scan": 3.653, "hse06": 4.616, "dielectric_dependent_pbe0": 5.434, "dielectric_dependent_pbe0_with_vibrations": 5.18}, "cations": {"Sc": {"anions_around": 5.5, "median_bond_angstrom": 2.088}, "Tb": {"anions_around": 6.083, "median_bond_angstrom": 2.289}}, "largest_force_left_ev_angstrom": 0.034, "structure_from_learned_potential": {"lattice_angstrom": [[11.508, 0.0, 0.0], [0.0, 11.508, 0.0], [0.0, 0.0, 11.508]], "sites_fractional": [["O", 0.9052, 0.5504, 0.8222], ["Tb", 0.9334, 0.3682, 0.8214], ["O", 0.3912, 0.4121, 0.0552], ["O", 0.4236, 0.6039, 0.5668], ["Tb", 0.8283, 0.6687, 0.4099], ["Tb", 0.1905, 0.7165, 0.1359], ["O", 0.0867, 0.2717, 0.7491], ["Tb", 0.6124, 0.1935, 0.2795], ["O", 0.8732, 0.7886, 0.7429], ["O", 0.7734, 0.002, 0.8273], ["Tb", 0.1306, 0.2545, 0.3224], ["O", 0.816, 0.4303, 0.0636], ["Tb", 0.1057, 0.5792, 0.4314], ["O", 0.6192, 0.8822, 0.6135], ["O", 0.0659, 0.7778, 0.5546], ["Tb", 0.4725, 0.5545, 0.9584], ["Tb", 0.3781, 0.1948, 0.0625], ["Tb", 0.6439, 0.032, 0.9814], ["O", 0.7271, 0.0559, 0.3369], ["Tb", 0.9247, 0.9143, 0.6042], ["O", 0.0217, 0.0781, 0.9643], ["O", 0.9307, 0.5579, 0.5314], ["Tb", 0.1196, 0.0118, 0.124], ["Sc", 0.7692, 0.1574, 0.7266], ["O", 0.8646, 0.0911, 0.594], ["O", 0.0148, 0.7113, 0.3162], ["O", 0.251, 0.1126, 0.3515], ["O", 0.4092, 0.3394, 0.6193], ["O", 0.8067, 0.2437, 0.8804], ["Tb", 0.3212, 0.46, 0.233], ["Tb", 0.9427, 0.9103, 0.8916], ["O", 0.991, 0.9383, 0.2569], ["Tb", 0.8212, 0.3943, 0.4749], ["O", 0.946, 0.6372, 0.0853], ["O", 0.7352, 0.7254, 0.2479], ["O", 0.3018, 0.2587, 0.8676], ["O", 0.0285, 0.3537, 0.9934], ["O", 0.8245, 0.8551, 0.4561], ["O", 0.3202, 0.5097, 0.8236], ["Tb", 0.6469, 0.9186, 0.4284], ["Tb", 0.2304, 0.3875, 0.6749], ["Tb", 0.6662, 0.3243, 0.0072], ["Sc", 0.0072, 0.2073, 0.5868], ["O", 0.2525, 0.6373, 0.3142], ["O", 0.2266, 0.2789, 0.1443], ["O", 0.3802, 0.3477, 0.376], ["Tb", 0.3937, 0.8663, 0.9317], ["O", 0.5374, 0.8987, 0.0591], ["Tb", 0.4815, 0.2934, 0.7924], ["Tb", 0.1779, 0.1129, 0.8343], ["O", 0.4874, 0.0564, 0.4623], ["O", 0.3069, 0.0694, 0.672], ["O", 0.059, 0.847, 0.0412], ["O", 0.0555, 0.0035, 0.4843], ["O", 0.9536, 0.2524, 0.4274], ["O", 0.066, 0.9707, 0.7458], ["O", 0.7356, 0.1538, 0.1018], ["Tb", 0.6707, 0.8229, 0.781], ["Tb", 0.9898, 0.4751, 0.1585], ["O", 0.1192, 0.44, 0.3106], ["O", 0.0038, 0.1619, 0.2098], ["O", 0.4887, 0.567, 0.3009], ["Sc", 0.3728, 0.6496, 0.7246], ["O", 0.5364, 0.187, 0.949], ["O", 0.8591, 0.4888, 0.3051], ["Tb", 0.6749, 0.5021, 0.2423], ["O", 0.7953, 0.8112, 0.9882], ["Tb", 0.3734, 0.9798, 0.3108], ["Tb", 0.9084, 0.0724, 0.3636], ["O", 0.5959, 0.3488, 0.1762], ["Tb", 0.5603, 0.7497, 0.1625], ["O", 0.278, 0.0285, 0.9873], ["O", 0.8684, 0.309, 0.65], ["O", 0.5128, 0.6989, 0.8249], ["Tb", 0.3947, 0.7049, 0.4122], ["O", 0.4654, 0.1048, 0.1998], ["O", 0.6006, 0.1731, 0.6973], ["Tb", 0.8982, 0.7986, 0.164], ["O", 0.5334, 0.9486, 0.832], ["Tb", 0.803, 0.6074, 0.9739], ["O", 0.6535, 0.3245, 0.4163], ["O", 0.3725, 0.7141, 0.0564], ["O", 0.1702, 0.2741, 0.5282], ["O", 0.2987, 0.8035, 0.7581], ["O", 0.5845, 0.4275, 0.8672], ["Tb", 0.2069, 0.906, 0.6259], ["Tb", 0.2153, 0.4012, 0.9755], ["Tb", 0.4974, 0.0216, 0.6592], ["Tb", 0.5147, 0.4482, 0.4768], ["O", 0.6265, 0.5948, 0.0665], ["Sc", 0.105, 0.8637, 0.3776], ["O", 0.222, 0.8847, 0.2301], ["O", 0.1758, 0.5346, 0.0995], ["O", 0.1581, 0.55, 0.6235], ["O", 0.2817, 0.8579, 0.4579], ["Tb", 0.3452, 0.1985, 0.492], ["Tb", 0.9136, 0.2067, 0.0508], ["O", 0.5073, 0.8333, 0.328], ["Tb", 0.996, 0.6421, 0.6831], ["O", 0.6853, 0.5505, 0.4545]]}, "structure_after_r2scan": {"lattice_angstrom": [[11.249, -0.148, 0.23], [-0.148, 11.898, -0.159], [0.23, -0.159, 11.422]], "sites_fractional": [["O", 0.9222, 0.5494, 0.8287], ["Tb", 0.9293, 0.3702, 0.8308], ["O", 0.4037, 0.4118, 0.044], ["O", 0.4171, 0.6034, 0.5588], ["Tb", 0.8316, 0.665, 0.4247], ["Tb", 0.186, 0.7095, 0.1326], ["O", 0.0847, 0.2732, 0.7546], ["Tb", 0.6189, 0.1927, 0.2828], ["O", 0.8615, 0.7845, 0.755], ["O", 0.7651, 0.0014, 0.8382], ["Tb", 0.1354, 0.2593, 0.3204], ["O", 0.8108, 0.4514, 0.0664], ["Tb", 0.113, 0.5827, 0.4339], ["O", 0.6191, 0.8924, 0.6089], ["O", 0.0618, 0.776, 0.5532], ["Tb", 0.4714, 0.5634, 0.9478], ["Tb", 0.3728, 0.1951, 0.0622], ["Tb", 0.6231, 0.0493, 0.9879], ["O", 0.7351, 0.0512, 0.3286], ["Tb", 0.9194, 0.9122, 0.6121], ["O", 0.0179, 0.0742, 0.9691], ["O", 0.9337, 0.5583, 0.5431], ["Tb", 0.1225, 0.0086, 0.128], ["Sc", 0.7691, 0.157, 0.7377], ["O", 0.8694, 0.0886, 0.6017], ["O", 0.0209, 0.7072, 0.3179], ["O", 0.2558, 0.1093, 0.3245], ["O", 0.4077, 0.3313, 0.6132], ["O", 0.8029, 0.2432, 0.8915], ["Tb", 0.3261, 0.4604, 0.2281], ["Tb", 0.9333, 0.9114, 0.9016], ["O", 0.9993, 0.9339, 0.2669], ["Tb", 0.8177, 0.3936, 0.4812], ["O", 0.9632, 0.6409, 0.0852], ["O", 0.7401, 0.7136, 0.2595], ["O", 0.3033, 0.2534, 0.8678], ["O", 0.0229, 0.3514, 0.0026], ["O", 0.8292, 0.8545, 0.4536], ["O", 0.3238, 0.4979, 0.8161], ["Tb", 0.6512, 0.9163, 0.4194], ["Tb", 0.2293, 0.3855, 0.6694], ["Tb", 0.6578, 0.3375, 0.0146], ["Sc", 0.0018, 0.2131, 0.5915], ["O", 0.2588, 0.6394, 0.3072], ["O", 0.225, 0.291, 0.1402], ["O", 0.3664, 0.3392, 0.3693], ["Tb", 0.3766, 0.8611, 0.9244], ["O", 0.5222, 0.9028, 0.0479], ["Tb", 0.4845, 0.3051, 0.7905], ["Tb", 0.176, 0.111, 0.833], ["O", 0.4909, 0.0551, 0.4475], ["O", 0.3019, 0.0666, 0.6676], ["O", 0.0545, 0.8508, 0.0401], ["O", 0.0641, 0.9921, 0.4923], ["O", 0.9514, 0.2514, 0.431], ["O", 0.0605, 0.962, 0.7525], ["O", 0.727, 0.1678, 0.1069], ["Tb", 0.6523, 0.8301, 0.7775], ["Tb", 0.9913, 0.4793, 0.1603], ["O", 0.1215, 0.4418, 0.3154], ["O", 0.0065, 0.153, 0.2147], ["O", 0.4873, 0.5537, 0.3083], ["Sc", 0.3493, 0.6417, 0.715], ["O", 0.5337, 0.2015, 0.9443], ["O", 0.8622, 0.4906, 0.3132], ["Tb", 0.6779, 0.5154, 0.2418], ["O", 0.7799, 0.8075, 0.023], ["Tb", 0.3848, 0.9731, 0.2882], ["Tb", 0.9166, 0.0675, 0.3747], ["O", 0.5976, 0.354, 0.1951], ["Tb", 0.5979, 0.7681, 0.1354], ["O", 0.2758, 0.0346, 0.9846], ["O", 0.8641, 0.307, 0.6585], ["O", 0.4978, 0.7069, 0.8147], ["Tb", 0.4065, 0.7039, 0.4021], ["O", 0.4831, 0.1017, 0.1774], ["O", 0.6031, 0.1768, 0.7012], ["Tb", 0.9063, 0.7943, 0.1791], ["O", 0.5164, 0.9561, 0.8248], ["Tb", 0.8122, 0.6137, 0.9745], ["O", 0.6487, 0.3139, 0.4362], ["O", 0.3631, 0.7107, 0.0394], ["O", 0.1687, 0.2656, 0.5264], ["O", 0.2746, 0.7898, 0.7551], ["O", 0.5979, 0.4365, 0.8625], ["Tb", 0.2064, 0.9025, 0.6239], ["Tb", 0.2175, 0.3958, 0.9728], ["Tb", 0.4976, 0.0323, 0.6539], ["Tb", 0.5078, 0.4431, 0.4714], ["O", 0.6236, 0.5993, 0.0625], ["Sc", 0.1123, 0.8602, 0.3791], ["O", 0.2278, 0.8785, 0.2204], ["O", 0.1829, 0.5291, 0.1002], ["O", 0.1717, 0.5563, 0.6297], ["O", 0.2888, 0.8571, 0.4496], ["Tb", 0.3439, 0.1897, 0.4807], ["Tb", 0.9146, 0.2018, 0.0588], ["O", 0.5188, 0.8318, 0.308], ["Tb", 0.0046, 0.649, 0.6917], ["O", 0.6834, 0.545, 0.4604]]}, "run_times": ["r²SCAN and HSE06 on the channel's crystal in our DFT code (8 atoms): 8 s on 16 vCPUs (Intel Xeon).", "melt, quench and vibrations of the glass with PET-MAD, 6 runs (100 atoms): 1,042 to 1,573 s each on 4 vCPUs (AMD EPYC, Intel Xeon).", "r²SCAN relaxation of the glass in our DFT code, 6 runs (100 atoms): 205 to 774 s each on 16 vCPUs (Intel Xeon).", "levels of the glass in our DFT code, once with HSE06 and twice with dielectric-dependent PBE0, 6 runs (100 atoms): 378 to 716 s each on 16 vCPUs (Intel Xeon).", "melt and quench of the insulator on the channel with PET-MAD, 10 runs (275 atoms): 1,045 to 3,206 s each on 16 vCPUs (AMD EPYC, Intel Xeon).", "r²SCAN relaxation of the stack in our DFT code, 10 runs (371 atoms): 360 to 822 s each on 16 vCPUs (Intel Xeon)."]}